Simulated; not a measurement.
{"material": "amorphous Hf₀.₇B₀.₃O₁.₅₉N₀.₁₈ on 4H-SiC", "family": "amorphous insulators on GaN and silicon carbide", "design": {"channel": "4H-SiC", "host": "Hf", "guest": "B", "share": 0.3, "nitrogen": 0.1}, "what": "one periodic stack of amorphous Hf₀.₇B₀.₃O₁.₅₉N₀.₁₈ and 4H-SiC(0001), with two interfaces", "formula": "Hf26B11C120H24N7O70Si120", "method": "Quenched from the melt with the learned potential PET-MAD, and partly relaxed in r²SCAN with the channel's inner planes held. The barriers use this stack's line-up, HSE06 edges for the channel, and dielectric-dependent PBE0 edges for the vibrating glass. The channel is two mirrored halves, whose backs are capped with hydrogen and face each other across a gap.", "check_against_measurements": {"summary": "Barriers for holes were compared with 18 photoemission values from three groups, mostly of simple oxides on GaN. A change of insulator within one group's values was 0.63 eV off, against 1.03 eV for predicting no change, but among the metal oxides alone it was hardly better than predicting no change. Barriers for electrons failed the same check (1.6 eV off, no better than no change), and oxynitrides, the interface's own dipole and the other properties are unchecked.", "properties": {"barrier for holes": {"bar": "missed, with an error in a change of 0.63 eV, where 0.5 was allowed and predicting no change gives 1.03", "least_change_taken_as_resolved": "0.65 eV"}}, "failed": {"barrier for electrons": "an error in a change of 1.63 eV, against a bar of 0.50 and 1.60 for predicting no change"}}, "known_limit": "Against 12 measured cases on GaN and SiC, ten of this method's conduction edges were within about 0.8 eV, as often high as low. MgO's was about 3 eV too low, and that of an oxide of Al and Ti 1.5 eV too high. So a change in the barrier for electrons between insulators was no better than predicting none.", "caveats": ["By our own rule, a cell is partly crystallised if its cations' strongest Bragg peak is over half a perfect crystal's. Glassy ones have 0.15 to 0.4 of it, and some lie between.", "The hybrid's gaps of these glasses can miss those of real films by about 2 eV either way. Silica's is 9.9 eV against a measured 8.9 (Afanas'ev and Stesmans, 2000), and MgO's barriers on GaN are 2.3 eV for holes and 0.1 for electrons, against a measured 1.2 and 2.8 (Supardan and colleagues, 2019)."], "against_photoemission": "This very pair wasn't compared. In the check's HfO₂ on 4H-SiC, the insulator's conduction edge over the channel's valence edge is 0.23 eV above one group's measured value, and the barrier for holes is 0.57 eV above one group's measured value. Nitrogen moves the valence edge, and this design may miss by another amount.", "quench_ps": 13.8, "partly_crystallised": false, "strongest_bragg_peak_of_the_cations": 0.217, "barriers_ev": {"electrons": 1.023, "holes": 1.549}, "r2scan_gap_at_one_k_point_ev": 3.082, "largest_force_left_ev_angstrom": 0.088, "structure_from_learned_potential": {"lattice_angstrom": [[9.228, 5.328, 0.0], [-9.228, 5.328, 0.0], [0.0, 0.0, 43.231]], "sites_fractional": [["Si", 0.9956, 0.5016, 0.6343], ["Si", 0.1663, 0.8379, 0.6337], ["Si", 0.9947, 0.9988, 0.6328], ["Si", 0.1721, 0.3416, 0.6348], ["Si", 0.3325, 0.6655, 0.6333], ["Si", 0.3368, 0.1719, 0.6343], ["Si", 0.5053, 0.5038, 0.6328], ["Si", 0.6665, 0.8359, 0.6351], ["Si", 0.5027, 0.0009, 0.6358], ["Si", 0.6668, 0.3355, 0.6327], ["Si", 0.834, 0.6713, 0.634], ["Si", 0.8354, 0.1695, 0.6342], ["C", 0.1662, 0.6684, 0.6204], ["C", 0.3359, 0.0037, 0.6204], ["C", 0.1664, 0.1698, 0.6214], ["C", 0.3361, 0.5023, 0.619], ["C", 0.4989, 0.833, 0.6203], ["C", 0.5004, 0.3352, 0.6184], ["C", 0.6693, 0.6721, 0.6192], ["C", 0.8308, 0.0017, 0.6192], ["C", 0.6684, 0.168, 0.6196], ["C", 0.8324, 0.5039, 0.6193], ["C", 0.9997, 0.8355, 0.6186], ["C", 0.0028, 0.337, 0.6203], ["Si", 0.1665, 0.667, 0.576], ["Si", 0.3342, 0.0009, 0.5762], ["Si", 0.1667, 0.1676, 0.5762], ["Si", 0.3337, 0.5003, 0.5754], ["Si", 0.4998, 0.8332, 0.5761], ["Si", 0.5, 0.3333, 0.5753], ["Si", 0.6674, 0.668, 0.5757], ["Si", 0.8323, 0.9999, 0.5757], ["Si", 0.6668, 0.1664, 0.5759], ["Si", 0.8332, 0.5009, 0.5756], ["Si", 0.9996, 0.8334, 0.5754], ["Si", 0.0006, 0.3339, 0.5761], ["C", 0.1667, 0.5, 0.5612], ["C", 0.3333, 0.8333, 0.5612], ["C", 0.1667, 1.0, 0.5612], ["C", 0.3333, 0.3333, 0.5612], ["C", 0.5, 0.6667, 0.5612], ["C", 0.5, 0.1667, 0.5612], ["C", 0.6667, 0.5, 0.5612], ["C", 0.8333, 0.8333, 0.5612], ["C", 0.6667, 1.0, 0.5612], ["C", 0.8333, 0.3333, 0.5612], ["C", 0.0, 0.6667, 0.5612], ["C", 0.0, 0.1667, 0.5612], ["Si", 0.1667, 0.5, 0.5174], ["Si", 0.3333, 0.8333, 0.5174], ["Si", 0.1667, 1.0, 0.5174], ["Si", 0.3333, 0.3333, 0.5174], ["Si", 0.5, 0.6667, 0.5174], ["Si", 0.5, 0.1667, 0.5174], ["Si", 0.6667, 0.5, 0.5174], ["Si", 0.8333, 0.8333, 0.5174], ["Si", 0.6667, 1.0, 0.5174], ["Si", 0.8333, 0.3333, 0.5174], ["Si", 0.0, 0.6667, 0.5174], ["Si", 0.0, 0.1667, 0.5174], ["C", 0.1667, 0.6667, 0.5028], ["C", 0.3333, 0.0, 0.5028], ["C", 0.1667, 0.1667, 0.5028], ["C", 0.3333, 0.5, 0.5028], ["C", 0.5, 0.8333, 0.5028], ["C", 0.5, 0.3333, 0.5028], ["C", 0.6667, 0.6667, 0.5028], ["C", 0.8333, 0.0, 0.5028], ["C", 0.6667, 0.1667, 0.5028], ["C", 0.8333, 0.5, 0.5028], ["C", 0.0, 0.8333, 0.5028], ["C", 0.0, 0.3333, 0.5028], ["Si", 0.1667, 0.6667, 0.4592], ["Si", 0.3333, 0.0, 0.4592], ["Si", 0.1667, 0.1667, 0.4592], ["Si", 0.3333, 0.5, 0.4592], ["Si", 0.5, 0.8333, 0.4592], ["Si", 0.5, 0.3333, 0.4592], ["Si", 0.6667, 0.6667, 0.4592], ["Si", 0.8333, 0.0, 0.4592], ["Si", 0.6667, 0.1667, 0.4592], ["Si", 0.8333, 0.5, 0.4592], ["Si", 0.0, 0.8333, 0.4592], ["Si", 0.0, 0.3333, 0.4592], ["C", 1.0, 0.5, 0.4447], ["C", 0.1667, 0.8333, 0.4447], ["C", 0.0, 0.0, 0.4447], ["C", 0.1667, 0.3333, 0.4447], ["C", 0.3333, 0.6667, 0.4447], ["C", 0.3333, 0.1667, 0.4447], ["C", 0.5, 0.5, 0.4447], ["C", 0.6667, 0.8333, 0.4447], ["C", 0.5, 1.0, 0.4447], ["C", 0.6667, 0.3333, 0.4447], ["C", 0.8333, 0.6667, 0.4447], ["C", 0.8333, 0.1667, 0.4447], ["Si", 1.0, 0.5, 0.4009], ["Si", 0.1667, 0.8333, 0.4009], ["Si", 0.0, 0.0, 0.4009], ["Si", 0.1667, 0.3333, 0.4009], ["Si", 0.3333, 0.6667, 0.4009], ["Si", 0.3333, 0.1667, 0.4009], ["Si", 0.5, 0.5, 0.4009], ["Si", 0.6667, 0.8333, 0.4009], ["Si", 0.5, 1.0, 0.4009], ["Si", 0.6667, 0.3333, 0.4009], ["Si", 0.8333, 0.6667, 0.4009], ["Si", 0.8333, 0.1667, 0.4009], ["C", 0.1667, 0.6667, 0.3863], ["C", 0.3333, 0.0, 0.3863], ["C", 0.1667, 0.1667, 0.3863], ["C", 0.3333, 0.5, 0.3863], ["C", 0.5, 0.8333, 0.3863], ["C", 0.5, 0.3333, 0.3863], ["C", 0.6667, 0.6667, 0.3863], ["C", 0.8333, 0.0, 0.3863], ["C", 0.6667, 0.1667, 0.3863], ["C", 0.8333, 0.5, 0.3863], ["C", 0.0, 0.8333, 0.3863], ["C", 0.0, 0.3333, 0.3863], ["H", 0.1667, 0.6667, 0.3616], ["H", 0.3333, 0.0, 0.3616], ["H", 0.1667, 0.1667, 0.3616], ["H", 0.3333, 0.5, 0.3616], ["H", 0.5, 0.8333, 0.3616], ["H", 0.5, 0.3333, 0.3616], ["H", 0.6667, 0.6667, 0.3616], ["H", 0.8333, 0.0, 0.3616], ["H", 0.6667, 0.1667, 0.3616], ["H", 0.8333, 0.5, 0.3616], ["H", 0.0, 0.8333, 0.3616], ["H", 0.0, 0.3333, 0.3616], ["Si", 0.0028, 0.497, 0.0015], ["Si", 0.1667, 0.8336, 0.0004], ["Si", 0.0015, 0.0038, 0.0002], ["Si", 0.1652, 0.3293, 0.001], ["Si", 0.3299, 0.6641, 0.0005], ["Si", 0.3324, 0.1654, 0.9992], ["Si", 0.5007, 0.5032, 0.9985], ["Si", 0.6678, 0.8339, 0.9998], ["Si", 0.4977, 0.9975, 0.9993], ["Si", 0.6725, 0.3398, 0.9998], ["Si", 0.8336, 0.6653, 0.0014], ["Si", 0.832, 0.1672, 0.9981], ["C", 0.1662, 0.6667, 0.0152], ["C", 0.3337, 0.0003, 0.0145], ["C", 0.168, 0.1661, 0.0153], ["C", 0.333, 0.4989, 0.0141], ["C", 0.4996, 0.8315, 0.0139], ["C", 0.5023, 0.3357, 0.0124], ["C", 0.6672, 0.6672, 0.0143], ["C", 0.8326, 0.0011, 0.0141], ["C", 0.6654, 0.1683, 0.0127], ["C", 0.8366, 0.501, 0.0154], ["C", 0.9994, 0.8343, 0.0137], ["C", 0.9988, 0.3295, 0.0151], ["Si", 0.1668, 0.6668, 0.0586], ["Si", 0.3335, 0.0002, 0.0581], ["Si", 0.1668, 0.1664, 0.0585], ["Si", 0.3335, 0.4999, 0.0581], ["Si", 0.5, 0.833, 0.058], ["Si", 0.5004, 0.3337, 0.0575], ["Si", 0.6665, 0.6668, 0.0582], ["Si", 0.8332, 0.0005, 0.0579], ["Si", 0.6664, 0.1671, 0.0576], ["Si", 0.8338, 0.4999, 0.0588], ["Si", 0.9999, 0.8337, 0.0581], ["Si", 0.9995, 0.3321, 0.0584], ["C", 0.1667, 0.5, 0.0727], ["C", 0.3333, 0.8333, 0.0727], ["C", 0.1667, 1.0, 0.0727], ["C", 0.3333, 0.3333, 0.0727], ["C", 0.5, 0.6667, 0.0727], ["C", 0.5, 0.1667, 0.0727], ["C", 0.6667, 0.5, 0.0727], ["C", 0.8333, 0.8333, 0.0727], ["C", 0.6667, 1.0, 0.0727], ["C", 0.8333, 0.3333, 0.0727], ["C", 0.0, 0.6667, 0.0727], ["C", 0.0, 0.1667, 0.0727], ["Si", 0.1667, 0.5, 0.1165], ["Si", 0.3333, 0.8333, 0.1165], ["Si", 0.1667, 1.0, 0.1165], ["Si", 0.3333, 0.3333, 0.1165], ["Si", 0.5, 0.6667, 0.1165], ["Si", 0.5, 0.1667, 0.1165], ["Si", 0.6667, 0.5, 0.1165], ["Si", 0.8333, 0.8333, 0.1165], ["Si", 0.6667, 1.0, 0.1165], ["Si", 0.8333, 0.3333, 0.1165], ["Si", 0.0, 0.6667, 0.1165], ["Si", 0.0, 0.1667, 0.1165], ["C", 0.1667, 0.6667, 0.1311], ["C", 0.3333, 0.0, 0.1311], ["C", 0.1667, 0.1667, 0.1311], ["C", 0.3333, 0.5, 0.1311], ["C", 0.5, 0.8333, 0.1311], ["C", 0.5, 0.3333, 0.1311], ["C", 0.6667, 0.6667, 0.1311], ["C", 0.8333, 0.0, 0.1311], ["C", 0.6667, 0.1667, 0.1311], ["C", 0.8333, 0.5, 0.1311], ["C", 0.0, 0.8333, 0.1311], ["C", 0.0, 0.3333, 0.1311], ["Si", 0.1667, 0.6667, 0.1747], ["Si", 0.3333, 0.0, 0.1747], ["Si", 0.1667, 0.1667, 0.1747], ["Si", 0.3333, 0.5, 0.1747], ["Si", 0.5, 0.8333, 0.1747], ["Si", 0.5, 0.3333, 0.1747], ["Si", 0.6667, 0.6667, 0.1747], ["Si", 0.8333, 0.0, 0.1747], ["Si", 0.6667, 0.1667, 0.1747], ["Si", 0.8333, 0.5, 0.1747], ["Si", 0.0, 0.8333, 0.1747], ["Si", 0.0, 0.3333, 0.1747], ["C", 1.0, 0.5, 0.1892], ["C", 0.1667, 0.8333, 0.1892], ["C", 0.0, 0.0, 0.1892], ["C", 0.1667, 0.3333, 0.1892], ["C", 0.3333, 0.6667, 0.1892], ["C", 0.3333, 0.1667, 0.1892], ["C", 0.5, 0.5, 0.1892], ["C", 0.6667, 0.8333, 0.1892], ["C", 0.5, 1.0, 0.1892], ["C", 0.6667, 0.3333, 0.1892], ["C", 0.8333, 0.6667, 0.1892], ["C", 0.8333, 0.1667, 0.1892], ["Si", 1.0, 0.5, 0.233], ["Si", 0.1667, 0.8333, 0.233], ["Si", 0.0, 0.0, 0.233], ["Si", 0.1667, 0.3333, 0.233], ["Si", 0.3333, 0.6667, 0.233], ["Si", 0.3333, 0.1667, 0.233], ["Si", 0.5, 0.5, 0.233], ["Si", 0.6667, 0.8333, 0.233], ["Si", 0.5, 1.0, 0.233], ["Si", 0.6667, 0.3333, 0.233], ["Si", 0.8333, 0.6667, 0.233], ["Si", 0.8333, 0.1667, 0.233], ["C", 0.1667, 0.6667, 0.2476], ["C", 0.3333, 0.0, 0.2476], ["C", 0.1667, 0.1667, 0.2476], ["C", 0.3333, 0.5, 0.2476], ["C", 0.5, 0.8333, 0.2476], ["C", 0.5, 0.3333, 0.2476], ["C", 0.6667, 0.6667, 0.2476], ["C", 0.8333, 0.0, 0.2476], ["C", 0.6667, 0.1667, 0.2476], ["C", 0.8333, 0.5, 0.2476], ["C", 0.0, 0.8333, 0.2476], ["C", 0.0, 0.3333, 0.2476], ["H", 0.1667, 0.6667, 0.2723], ["H", 0.3333, 0.0, 0.2723], ["H", 0.1667, 0.1667, 0.2723], ["H", 0.3333, 0.5, 0.2723], ["H", 0.5, 0.8333, 0.2723], ["H", 0.5, 0.3333, 0.2723], ["H", 0.6667, 0.6667, 0.2723], ["H", 0.8333, 0.0, 0.2723], ["H", 0.6667, 0.1667, 0.2723], ["H", 0.8333, 0.5, 0.2723], ["H", 0.0, 0.8333, 0.2723], ["H", 0.0, 0.3333, 0.2723], ["O", 0.005, 0.7839, 0.7889], ["O", 0.5711, 0.1826, 0.906], ["Hf", 0.4409, 0.5482, 0.7656], ["O", 0.0148, 0.0572, 0.9049], ["Hf", 0.8392, 0.0015, 0.9337], ["O", 0.7932, 0.1838, 0.7895], ["O", 0.2459, 0.3839, 0.9086], ["B", 0.5835, 0.2581, 0.8439], ["O", 0.0768, 0.0656, 0.7204], ["O", 0.0044, 0.7606, 0.8954], ["Hf", 0.2055, 0.1889, 0.9284], ["O", 0.6871, 0.97, 0.7297], ["O", 0.9743, 0.3575, 0.9027], ["O", 0.9967, 0.4892, 0.7596], ["Hf", 0.6922, 0.9736, 0.7784], ["O", 0.8292, 0.8945, 0.7769], ["O", 0.4718, 0.3729, 0.7838], ["O", 0.9582, 0.2433, 0.7311], ["O", 0.164, 0.3266, 0.9628], ["B", 0.0025, 0.6447, 0.9089], ["B", 0.4167, 0.2199, 0.7861], ["O", 0.7596, 0.8147, 0.906], ["N", 0.1415, 0.6526, 0.9088], ["O", 0.4276, 0.7207, 0.9091], ["Hf", 0.0133, 0.8496, 0.7012], ["O", 0.8864, 0.1882, 0.8422], ["B", 0.8349, 0.2588, 0.8186], ["O", 0.0071, 0.4841, 0.9639], ["O", 0.5033, 0.7745, 0.775], ["Hf", 0.6668, 0.3935, 0.7597], ["O", 0.1723, 0.8331, 0.9627], ["O", 0.3248, 0.6441, 0.6728], ["O", 0.0223, 0.5953, 0.8487], ["N", 0.7131, 0.2554, 0.8379], ["Hf", 0.0179, 0.6098, 0.7989], ["O", 0.5241, 0.1917, 0.7791], ["Hf", 0.7696, 0.257, 0.9237], ["O", 0.3282, 0.9648, 0.8988], ["O", 0.8489, 0.1703, 0.6724], ["Hf", 0.0674, 0.4303, 0.8597], ["O", 0.3473, 0.1882, 0.6725], ["O", 0.8641, 0.525, 0.9196], ["O", 0.6756, 0.8333, 0.9611], ["Hf", 0.9273, 0.8757, 0.8736], ["O", 0.0051, 0.0188, 0.9623], ["B", 0.3809, 0.7033, 0.8786], ["O", 0.1489, 0.8434, 0.6709], ["Hf", 0.0724, 0.9814, 0.8036], ["N", 0.29, 0.58, 0.8607], ["Hf", 0.1926, 0.7941, 0.8622], ["Hf", 0.5705, 0.6586, 0.9251], ["Hf", 0.4024, 0.7224, 0.8175], ["O", 0.8202, 0.7978, 0.7265], ["O", 0.2587, 0.5359, 0.7876], ["O", 0.3445, 0.0844, 0.7264], ["Hf", 0.5402, 0.1757, 0.6996], ["O", 0.7083, 0.2606, 0.7287], ["O", 0.551, 0.3686, 0.8434], ["B", 0.2228, 0.5095, 0.688], ["O", 0.5085, 0.521, 0.9608], ["O", 0.2762, 0.1209, 0.7928], ["Hf", 0.0811, 0.3511, 0.7707], ["O", 0.6642, 0.84, 0.6735], ["O", 0.8124, 0.5316, 0.7238], ["N", 0.3462, 0.2077, 0.8936], ["O", 0.6124, 0.9276, 0.823], ["O", 0.1411, 0.2858, 0.8486], ["Hf", 0.1502, 0.4812, 0.9338], ["Hf", 0.879, 0.0616, 0.7057], ["O", 0.5165, 0.3692, 0.7226], ["O", 0.2603, 0.3577, 0.7465], ["O", 0.3844, 0.8855, 0.7311], ["O", 0.9734, 0.9845, 0.6707], ["O", 0.3204, 0.1637, 0.9619], ["O", 0.4243, 0.8358, 0.8631], ["O", 0.9652, 0.0217, 0.8392], ["B", 0.4279, 0.1261, 0.891], ["O", 0.7965, 0.7239, 0.8444], ["B", 0.0119, 0.1704, 0.8323], ["O", 0.7438, 0.0718, 0.9], ["B", 0.8047, 0.5203, 0.9484], ["N", 0.8208, 0.1622, 0.9585], ["O", 0.502, 0.6409, 0.7218], ["Hf", 0.6402, 0.0583, 0.8595], ["N", 0.6758, 0.6241, 0.767], ["Hf", 0.9255, 0.4218, 0.7148], ["O", 0.4891, 0.5859, 0.8182], ["O", 0.9804, 0.4936, 0.6715], ["B", 0.779, 0.7688, 0.7582], ["Hf", 0.2788, 0.2321, 0.7141], ["O", 0.2355, 0.7628, 0.8156], ["O", 0.3124, 0.6561, 0.9619], ["Hf", 0.6565, 0.5848, 0.7053], ["Hf", 0.5028, 0.8302, 0.7045], ["O", 0.1967, 0.3742, 0.6742], ["O", 0.791, 0.4905, 0.798], ["N", 0.5094, 0.9975, 0.6753], ["O", 0.1172, 0.9155, 0.8456], ["O", 0.9836, 0.3949, 0.8136], ["O", 0.1605, 0.5131, 0.7139], ["O", 0.143, 0.8454, 0.7334], ["O", 0.7132, 0.3787, 0.96], ["O", 0.8273, 0.6427, 0.9628], ["Hf", 0.3613, 0.3771, 0.8696], ["Hf", 0.6655, 0.5662, 0.8185], ["O", 0.5206, 0.51, 0.67], ["O", 0.8351, 0.6835, 0.6727], ["O", 0.4745, 0.1206, 0.8564], ["O", 0.4834, 0.9777, 0.9617], ["Hf", 0.3199, 0.8408, 0.9349], ["B", 0.288, 0.9327, 0.7311], ["O", 0.5333, 0.5395, 0.8892], ["O", 0.6615, 0.333, 0.6703], ["O", 0.0456, 0.1799, 0.7985]]}, "structure_after_r2scan": {"lattice_angstrom": [[9.228, 5.328, 0.0], [-9.228, 5.328, 0.0], [0.0, 0.0, 43.231]], "sites_fractional": [["Si", 0.9949, 0.4995, 0.6343], ["Si", 0.1652, 0.8359, 0.6339], ["Si", 0.994, 0.9966, 0.6329], ["Si", 0.171, 0.3396, 0.6343], ["Si", 0.3313, 0.6633, 0.6333], ["Si", 0.3357, 0.17, 0.6344], ["Si", 0.5042, 0.5016, 0.6327], ["Si", 0.6658, 0.8342, 0.635], ["Si", 0.5014, 0.9987, 0.6359], ["Si", 0.6656, 0.3331, 0.6327], ["Si", 0.8325, 0.6687, 0.6338], ["Si", 0.8353, 0.1678, 0.6342], ["C", 0.1654, 0.6669, 0.6204], ["C", 0.3347, 0.0019, 0.6204], ["C", 0.1654, 0.1678, 0.6214], ["C", 0.3355, 0.5007, 0.6189], ["C", 0.4979, 0.8311, 0.6203], ["C", 0.4995, 0.3334, 0.6184], ["C", 0.6682, 0.6703, 0.6192], ["C", 0.8307, 0.0003, 0.6192], ["C", 0.6679, 0.1663, 0.6197], ["C", 0.8315, 0.5017, 0.6193], ["C", 0.9988, 0.8336, 0.6186], ["C", 0.0021, 0.3354, 0.6201], ["Si", 0.1664, 0.6668, 0.5761], ["Si", 0.334, 0.0006, 0.5763], ["Si", 0.1665, 0.1671, 0.5763], ["Si", 0.3337, 0.5001, 0.5754], ["Si", 0.4996, 0.8329, 0.5762], ["Si", 0.4998, 0.333, 0.5754], ["Si", 0.6672, 0.6677, 0.5757], ["Si", 0.8322, 0.9996, 0.5757], ["Si", 0.6667, 0.1661, 0.5761], ["Si", 0.8329, 0.5005, 0.5757], ["Si", 0.9994, 0.833, 0.5754], ["Si", 0.0004, 0.3336, 0.576], ["C", 0.1667, 0.5, 0.5612], ["C", 0.3333, 0.8333, 0.5612], ["C", 0.1667, 1.0, 0.5612], ["C", 0.3333, 0.3333, 0.5612], ["C", 0.5, 0.6667, 0.5612], ["C", 0.5, 0.1667, 0.5612], ["C", 0.6667, 0.5, 0.5612], ["C", 0.8333, 0.8333, 0.5612], ["C", 0.6667, 1.0, 0.5612], ["C", 0.8333, 0.3333, 0.5612], ["C", 0.0, 0.6667, 0.5612], ["C", 0.0, 0.1667, 0.5612], ["Si", 0.1667, 0.5, 0.5174], ["Si", 0.3333, 0.8333, 0.5174], ["Si", 0.1667, 1.0, 0.5174], ["Si", 0.3333, 0.3333, 0.5174], ["Si", 0.5, 0.6667, 0.5174], ["Si", 0.5, 0.1667, 0.5174], ["Si", 0.6667, 0.5, 0.5174], ["Si", 0.8333, 0.8333, 0.5174], ["Si", 0.6667, 1.0, 0.5174], ["Si", 0.8333, 0.3333, 0.5174], ["Si", 0.0, 0.6667, 0.5174], ["Si", 0.0, 0.1667, 0.5174], ["C", 0.1667, 0.6667, 0.5028], ["C", 0.3333, 0.0, 0.5028], ["C", 0.1667, 0.1667, 0.5028], ["C", 0.3333, 0.5, 0.5028], ["C", 0.5, 0.8333, 0.5028], ["C", 0.5, 0.3333, 0.5028], ["C", 0.6667, 0.6667, 0.5028], ["C", 0.8333, 0.0, 0.5028], ["C", 0.6667, 0.1667, 0.5028], ["C", 0.8333, 0.5, 0.5028], ["C", 0.0, 0.8333, 0.5028], ["C", 0.0, 0.3333, 0.5028], ["Si", 0.1667, 0.6667, 0.4592], ["Si", 0.3333, 0.0, 0.4592], ["Si", 0.1667, 0.1667, 0.4592], ["Si", 0.3333, 0.5, 0.4592], ["Si", 0.5, 0.8333, 0.4592], ["Si", 0.5, 0.3333, 0.4592], ["Si", 0.6667, 0.6667, 0.4592], ["Si", 0.8333, 0.0, 0.4592], ["Si", 0.6667, 0.1667, 0.4592], ["Si", 0.8333, 0.5, 0.4592], ["Si", 0.0, 0.8333, 0.4592], ["Si", 0.0, 0.3333, 0.4592], ["C", 1.0, 0.5, 0.4447], ["C", 0.1667, 0.8333, 0.4447], ["C", 0.0, 0.0, 0.4447], ["C", 0.1667, 0.3333, 0.4447], ["C", 0.3333, 0.6667, 0.4447], ["C", 0.3333, 0.1667, 0.4447], ["C", 0.5, 0.5, 0.4447], ["C", 0.6667, 0.8333, 0.4447], ["C", 0.5, 1.0, 0.4447], ["C", 0.6667, 0.3333, 0.4447], ["C", 0.8333, 0.6667, 0.4447], ["C", 0.8333, 0.1667, 0.4447], ["Si", 1.0, 0.5, 0.4009], ["Si", 0.1667, 0.8333, 0.4009], ["Si", 0.0, 0.0, 0.4009], ["Si", 0.1667, 0.3333, 0.4009], ["Si", 0.3333, 0.6667, 0.4009], ["Si", 0.3333, 0.1667, 0.4009], ["Si", 0.5, 0.5, 0.4009], ["Si", 0.6667, 0.8333, 0.4009], ["Si", 0.5, 1.0, 0.4009], ["Si", 0.6667, 0.3333, 0.4009], ["Si", 0.8333, 0.6667, 0.4009], ["Si", 0.8333, 0.1667, 0.4009], ["C", 0.1667, 0.6667, 0.3863], ["C", 0.3333, 0.0, 0.3863], ["C", 0.1667, 0.1667, 0.3863], ["C", 0.3333, 0.5, 0.3863], ["C", 0.5, 0.8333, 0.3863], ["C", 0.5, 0.3333, 0.3863], ["C", 0.6667, 0.6667, 0.3863], ["C", 0.8333, 0.0, 0.3863], ["C", 0.6667, 0.1667, 0.3863], ["C", 0.8333, 0.5, 0.3863], ["C", 0.0, 0.8333, 0.3863], ["C", 0.0, 0.3333, 0.3863], ["H", 0.1667, 0.6667, 0.3616], ["H", 0.3333, 0.0, 0.3616], ["H", 0.1667, 0.1667, 0.3616], ["H", 0.3333, 0.5, 0.3616], ["H", 0.5, 0.8333, 0.3616], ["H", 0.5, 0.3333, 0.3616], ["H", 0.6667, 0.6667, 0.3616], ["H", 0.8333, 0.0, 0.3616], ["H", 0.6667, 0.1667, 0.3616], ["H", 0.8333, 0.5, 0.3616], ["H", 0.0, 0.8333, 0.3616], ["H", 0.0, 0.3333, 0.3616], ["Si", 0.0029, 0.4957, 0.0014], ["Si", 0.1665, 0.8327, 0.0004], ["Si", 0.0011, 0.0024, 0.0002], ["Si", 0.1652, 0.3287, 0.0011], ["Si", 0.3293, 0.6628, 0.0005], ["Si", 0.3319, 0.1644, 0.9993], ["Si", 0.5001, 0.5015, 0.9987], ["Si", 0.6674, 0.8319, 0.9998], ["Si", 0.4973, 0.9964, 0.9992], ["Si", 0.6715, 0.3379, 0.9998], ["Si", 0.8329, 0.6634, 0.0013], ["Si", 0.8317, 0.1655, 0.9979], ["C", 0.1659, 0.6659, 0.0152], ["C", 0.3335, 0.9995, 0.0145], ["C", 0.1676, 0.1652, 0.0153], ["C", 0.3329, 0.4981, 0.0142], ["C", 0.4995, 0.8305, 0.0138], ["C", 0.5018, 0.3343, 0.0126], ["C", 0.6671, 0.6657, 0.0143], ["C", 0.8322, 0.9996, 0.0141], ["C", 0.6651, 0.167, 0.0127], ["C", 0.8363, 0.4994, 0.0153], ["C", 0.9989, 0.8328, 0.0137], ["C", 0.9986, 0.3284, 0.0151], ["Si", 0.1666, 0.6666, 0.0585], ["Si", 0.3334, 0.0, 0.058], ["Si", 0.1666, 0.1663, 0.0584], ["Si", 0.3334, 0.4997, 0.0581], ["Si", 0.4998, 0.8327, 0.0579], ["Si", 0.5004, 0.3334, 0.0575], ["Si", 0.6665, 0.6666, 0.0581], ["Si", 0.8332, 0.0003, 0.0579], ["Si", 0.6663, 0.1669, 0.0575], ["Si", 0.8339, 0.4997, 0.0587], ["Si", 0.9997, 0.8334, 0.058], ["Si", 0.9993, 0.3317, 0.0583], ["C", 0.1667, 0.5, 0.0727], ["C", 0.3333, 0.8333, 0.0727], ["C", 0.1667, 1.0, 0.0727], ["C", 0.3333, 0.3333, 0.0727], ["C", 0.5, 0.6667, 0.0727], ["C", 0.5, 0.1667, 0.0727], ["C", 0.6667, 0.5, 0.0727], ["C", 0.8333, 0.8333, 0.0727], ["C", 0.6667, 1.0, 0.0727], ["C", 0.8333, 0.3333, 0.0727], ["C", 0.0, 0.6667, 0.0727], ["C", 0.0, 0.1667, 0.0727], ["Si", 0.1667, 0.5, 0.1165], ["Si", 0.3333, 0.8333, 0.1165], ["Si", 0.1667, 1.0, 0.1165], ["Si", 0.3333, 0.3333, 0.1165], ["Si", 0.5, 0.6667, 0.1165], ["Si", 0.5, 0.1667, 0.1165], ["Si", 0.6667, 0.5, 0.1165], ["Si", 0.8333, 0.8333, 0.1165], ["Si", 0.6667, 1.0, 0.1165], ["Si", 0.8333, 0.3333, 0.1165], ["Si", 0.0, 0.6667, 0.1165], ["Si", 0.0, 0.1667, 0.1165], ["C", 0.1667, 0.6667, 0.1311], ["C", 0.3333, 0.0, 0.1311], ["C", 0.1667, 0.1667, 0.1311], ["C", 0.3333, 0.5, 0.1311], ["C", 0.5, 0.8333, 0.1311], ["C", 0.5, 0.3333, 0.1311], ["C", 0.6667, 0.6667, 0.1311], ["C", 0.8333, 0.0, 0.1311], ["C", 0.6667, 0.1667, 0.1311], ["C", 0.8333, 0.5, 0.1311], ["C", 0.0, 0.8333, 0.1311], ["C", 0.0, 0.3333, 0.1311], ["Si", 0.1667, 0.6667, 0.1747], ["Si", 0.3333, 0.0, 0.1747], ["Si", 0.1667, 0.1667, 0.1747], ["Si", 0.3333, 0.5, 0.1747], ["Si", 0.5, 0.8333, 0.1747], ["Si", 0.5, 0.3333, 0.1747], ["Si", 0.6667, 0.6667, 0.1747], ["Si", 0.8333, 0.0, 0.1747], ["Si", 0.6667, 0.1667, 0.1747], ["Si", 0.8333, 0.5, 0.1747], ["Si", 0.0, 0.8333, 0.1747], ["Si", 0.0, 0.3333, 0.1747], ["C", 1.0, 0.5, 0.1892], ["C", 0.1667, 0.8333, 0.1892], ["C", 0.0, 0.0, 0.1892], ["C", 0.1667, 0.3333, 0.1892], ["C", 0.3333, 0.6667, 0.1892], ["C", 0.3333, 0.1667, 0.1892], ["C", 0.5, 0.5, 0.1892], ["C", 0.6667, 0.8333, 0.1892], ["C", 0.5, 1.0, 0.1892], ["C", 0.6667, 0.3333, 0.1892], ["C", 0.8333, 0.6667, 0.1892], ["C", 0.8333, 0.1667, 0.1892], ["Si", 1.0, 0.5, 0.233], ["Si", 0.1667, 0.8333, 0.233], ["Si", 0.0, 0.0, 0.233], ["Si", 0.1667, 0.3333, 0.233], ["Si", 0.3333, 0.6667, 0.233], ["Si", 0.3333, 0.1667, 0.233], ["Si", 0.5, 0.5, 0.233], ["Si", 0.6667, 0.8333, 0.233], ["Si", 0.5, 1.0, 0.233], ["Si", 0.6667, 0.3333, 0.233], ["Si", 0.8333, 0.6667, 0.233], ["Si", 0.8333, 0.1667, 0.233], ["C", 0.1667, 0.6667, 0.2476], ["C", 0.3333, 0.0, 0.2476], ["C", 0.1667, 0.1667, 0.2476], ["C", 0.3333, 0.5, 0.2476], ["C", 0.5, 0.8333, 0.2476], ["C", 0.5, 0.3333, 0.2476], ["C", 0.6667, 0.6667, 0.2476], ["C", 0.8333, 0.0, 0.2476], ["C", 0.6667, 0.1667, 0.2476], ["C", 0.8333, 0.5, 0.2476], ["C", 0.0, 0.8333, 0.2476], ["C", 0.0, 0.3333, 0.2476], ["H", 0.1667, 0.6667, 0.2723], ["H", 0.3333, 0.0, 0.2723], ["H", 0.1667, 0.1667, 0.2723], ["H", 0.3333, 0.5, 0.2723], ["H", 0.5, 0.8333, 0.2723], ["H", 0.5, 0.3333, 0.2723], ["H", 0.6667, 0.6667, 0.2723], ["H", 0.8333, 0.0, 0.2723], ["H", 0.6667, 0.1667, 0.2723], ["H", 0.8333, 0.5, 0.2723], ["H", 0.0, 0.8333, 0.2723], ["H", 0.0, 0.3333, 0.2723], ["O", 0.002, 0.7773, 0.7895], ["O", 0.5699, 0.1781, 0.9056], ["Hf", 0.4379, 0.5395, 0.7657], ["O", 0.0134, 0.0516, 0.9048], ["Hf", 0.838, 0.9967, 0.9337], ["O", 0.7939, 0.1747, 0.7899], ["O", 0.244, 0.3761, 0.9085], ["B", 0.5828, 0.2526, 0.8439], ["O", 0.0741, 0.058, 0.7205], ["O", 0.0023, 0.7552, 0.8952], ["Hf", 0.2043, 0.1841, 0.9285], ["O", 0.683, 0.9634, 0.7297], ["O", 0.9735, 0.3541, 0.9025], ["O", 0.9924, 0.4813, 0.7594], ["Hf", 0.687, 0.9654, 0.7783], ["O", 0.8245, 0.8876, 0.7766], ["O", 0.4737, 0.3656, 0.7836], ["O", 0.956, 0.2352, 0.7307], ["O", 0.1641, 0.3256, 0.963], ["B", 0.0025, 0.6413, 0.9093], ["B", 0.4191, 0.2125, 0.7859], ["O", 0.7578, 0.8107, 0.9058], ["N", 0.1413, 0.6506, 0.9094], ["O", 0.4248, 0.7116, 0.9096], ["Hf", 0.0103, 0.842, 0.7013], ["O", 0.8883, 0.1842, 0.8424], ["B", 0.8335, 0.2512, 0.8188], ["O", 0.0073, 0.4817, 0.9638], ["O", 0.5006, 0.765, 0.7754], ["Hf", 0.6693, 0.3898, 0.7598], ["O", 0.1723, 0.8323, 0.9627], ["O", 0.3225, 0.6403, 0.6728], ["O", 0.0211, 0.5881, 0.8489], ["N", 0.7119, 0.2485, 0.838], ["Hf", 0.0167, 0.6036, 0.7989], ["O", 0.5264, 0.1847, 0.7784], ["Hf", 0.768, 0.2527, 0.9234], ["O", 0.3263, 0.9602, 0.8989], ["O", 0.8483, 0.1663, 0.6724], ["Hf", 0.0637, 0.4204, 0.8591], ["O", 0.3461, 0.1843, 0.6726], ["O", 0.8636, 0.5209, 0.9198], ["O", 0.6755, 0.8298, 0.9612], ["Hf", 0.9266, 0.8713, 0.8737], ["O", 0.004, 0.0167, 0.9624], ["B", 0.3774, 0.6938, 0.8791], ["O", 0.148, 0.8403, 0.6711], ["Hf", 0.0742, 0.9761, 0.8038], ["N", 0.2874, 0.5702, 0.8613], ["Hf", 0.1908, 0.7875, 0.8625], ["Hf", 0.5705, 0.654, 0.9251], ["Hf", 0.4005, 0.7138, 0.818], ["O", 0.8166, 0.7911, 0.7263], ["O", 0.2556, 0.5275, 0.7875], ["O", 0.3407, 0.0767, 0.7264], ["Hf", 0.5383, 0.1718, 0.6997], ["O", 0.7081, 0.2558, 0.7285], ["O", 0.5494, 0.3625, 0.8434], ["B", 0.2213, 0.5046, 0.6879], ["O", 0.507, 0.5172, 0.961], ["O", 0.279, 0.1132, 0.7927], ["Hf", 0.0782, 0.3437, 0.7704], ["O", 0.6634, 0.8392, 0.6734], ["O", 0.8119, 0.5269, 0.7233], ["N", 0.3453, 0.2029, 0.8935], ["O", 0.6072, 0.9207, 0.8231], ["O", 0.143, 0.2798, 0.8481], ["Hf", 0.1495, 0.4769, 0.9336], ["Hf", 0.8749, 0.0533, 0.7054], ["O", 0.5155, 0.3617, 0.7224], ["O", 0.2583, 0.3489, 0.7466], ["O", 0.3816, 0.8784, 0.7315], ["O", 0.9712, 0.9787, 0.6708], ["O", 0.3206, 0.1624, 0.962], ["O", 0.4206, 0.8268, 0.8637], ["O", 0.9653, 0.0161, 0.839], ["B", 0.4256, 0.1212, 0.8908], ["O", 0.7933, 0.7195, 0.8447], ["B", 0.0129, 0.1647, 0.8321], ["O", 0.7429, 0.0676, 0.9001], ["B", 0.804, 0.5161, 0.9485], ["N", 0.8203, 0.1589, 0.9582], ["O", 0.5007, 0.6344, 0.722], ["Hf", 0.6354, 0.0506, 0.8598], ["N", 0.6738, 0.6167, 0.7672], ["Hf", 0.9239, 0.4152, 0.7145], ["O", 0.4845, 0.5743, 0.8185], ["O", 0.9808, 0.49, 0.6714], ["B", 0.7757, 0.7617, 0.7581], ["Hf", 0.2755, 0.2239, 0.7143], ["O", 0.2337, 0.7537, 0.816], ["O", 0.3107, 0.6537, 0.9621], ["Hf", 0.654, 0.5775, 0.705], ["Hf", 0.4996, 0.8239, 0.7045], ["O", 0.1941, 0.3705, 0.6737], ["O", 0.7902, 0.4851, 0.7987], ["N", 0.5065, 0.9934, 0.6754], ["O", 0.117, 0.9098, 0.8457], ["O", 0.9819, 0.3888, 0.8132], ["O", 0.1598, 0.5071, 0.7141], ["O", 0.1398, 0.8383, 0.7336], ["O", 0.7115, 0.3746, 0.9601], ["O", 0.8256, 0.6387, 0.9627], ["Hf", 0.3612, 0.3737, 0.8692], ["Hf", 0.6649, 0.5613, 0.8187], ["O", 0.5186, 0.5066, 0.6698], ["O", 0.8321, 0.6786, 0.6724], ["O", 0.4732, 0.1146, 0.8561], ["O", 0.4827, 0.9765, 0.9617], ["Hf", 0.3194, 0.8375, 0.9352], ["B", 0.2848, 0.9257, 0.7313], ["O", 0.5329, 0.5344, 0.8895], ["O", 0.659, 0.3276, 0.6703], ["O", 0.0477, 0.175, 0.7984]]}, "definitions": "The barrier for holes is the channel's valence edge less the insulator's, and that for electrons is the insulator's conduction edge less the channel's. By our own rule, the glass's valence edge passes over one filled level for every 20 anions, which in oxides usually puts it 0.2 to 0.7 eV under the highest, and with nitrogen can put it further. Its conduction edge passes over up to as many empty levels that are spread over fewer than ten atoms.", "run_times": ["r²SCAN and HSE06 on the channel's crystal (8 atoms): 8 s on 16 vCPUs (Intel Xeon).", "melt, quench and vibrations of the glass with PET-MAD, 6 runs (110 atoms): 1,158 to 2,225 s each on 4 vCPUs (AMD EPYC, Intel Xeon).", "r²SCAN relaxation of the glass in the DFT code, 6 runs (110 atoms): 190 to 702 s each on 16 vCPUs (AMD EPYC, Intel Xeon).", "levels of the glass in the DFT code, once with HSE06 and twice with dielectric-dependent PBE0, 6 runs (110 atoms): 440 to 835 s each on 16 vCPUs (AMD EPYC, Intel Xeon).", "melt and quench of the insulator on the channel with PET-MAD, 10 runs (282 atoms): 1,174 to 3,328 s each on 16 vCPUs (AMD EPYC).", "r²SCAN relaxation of the stack in the DFT code, 10 runs (378 atoms): 289 to 834 s each on 16 vCPUs (AMD EPYC, Intel Xeon)."]}